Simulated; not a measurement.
{"formula": "NbSeCl3", "space_group": "P2/c", "property": "Bader charges", "method": {"name": "r²SCAN+rVV10, with Bader's analysis of the density", "program": "our DFT code", "known_error": "In our tests on over 100 crystals, our DFT code's and VASP's mean charges of an element differed by 0.01 e in the median, and by about 0.3 e at most, in perchlorates, where our DFT code's match a calculation with all the electrons."}, "notes": ["A Bader charge is not an oxidation state: in a salt it's usually smaller, and in an alloy it also counts how the atoms share the space.", "Our own script averages the atoms' charges, and gives any maximum of the density on a bond between two like atoms of a non-metal or metalloid to those atoms."], "caution": "The crystal's structure or ground state is in some doubt; see the notes after the results.", "structure": {"cell": {"a": 6.255, "b": 6.715, "c": 11.932, "beta": 98.67}, "sites": [["Nb", "4g", 0.0732, 0.145, 0.1459], ["Se", "4g", 0.1719, 0.429, 0.3016], ["Cl", "4g", 0.1563, 0.1793, 0.5446], ["Cl", "4g", 0.2508, 0.0507, 0.8046], ["Cl", "4g", 0.3612, 0.2905, 0.0673]], "relaxed_in": "r²SCAN+rVV10", "starting_structure": "a measured one from the Crystallography Open Database"}, "values": {"mean_charges_e": {"Nb": 1.91, "Se": -0.19, "Cl": -0.57}, "mean_basin_volumes_Å3": {"Nb": 12.1, "Se": 27.9, "Cl": 27.6}}, "ground_state": {"method": "r²SCAN+rVV10", "program": "our DFT code", "energy_above_hull_meV_per_atom": 0, "magnetic_order": "none"}, "notes_on_the_results": {"notes": ["The remaining notes are on the crystal's structure and ground state.", "At its size, the gap in r²SCAN+rVV10 is typically 20 to 40% too narrow, by our tests, and can be under half the real one."]}, "run_times": {"this_property": ["Our DFT code, r²SCAN+rVV10 single point with Bader charges (20 atoms, 90 k-points): 19 s on 16 vCPUs (AMD EPYC)."]}}